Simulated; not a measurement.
{"material": "amorphous LaAlO₃", "defect": "Ge in place of La", "method": "These results are calculated by density functional theory, in the hybrid HSE06 unless a key names another functional. The film is modelled by 6 periodic cells, with no surface, which were chosen from 8 for a low energy and a wide gap. First the learned potential PET-MAD-S 1.6 quenched them from the melt at about 60 K/ps, with springs to keep hot anions from pairing. r²SCAN then aged each by keeping whichever of over 100 local disturbances lowered it, and r²SCAN+rVV10 relaxed it to zero stress. Plain r²SCAN then relaxed its atoms once more. Each site is a random La atom of a cell. The film only relaxes about the defect, and isn't melted or annealed with it, so an impurity that was there during growth may be bonded otherwise. Our plane-wave PAW DFT code relaxed each charge at fixed volume and spin, first in r²SCAN (500 eV) from distorted starts and from the neighbouring charges' structures, and then in HSE06 (450 eV) from the best of those, at the k-point (¼, ¼, ¼), with Γ too for the band edges. Spin–orbit coupling and zero-point motion are left out. Charged cells have Kumagai and Oba's correction, and vertical levels that of Gake et al., both in our own code, with the film's dielectric constants from perturbation theory in r²SCAN, at Γ in one to three of its cells.", "known_error": "In our tests, mostly on vacancies, H and main-group guests in oxides and nitrides, a site's thermodynamic level in HSE06 moved by 0.05 eV in VASP at the same structures (root mean square), by 0.2 in a cell four times as large, and by 0.2 with 60% more starts, which moved a mean of six sites by 0.1. Most hardly moved, and a few by 1 eV or more. Those starts moved HSE06's vertical levels by 0.4 eV, and formation energies in both HSE06 and r²SCAN by 0.2, apart from two sites in Si₃N₄. Where we compared them, HSE06's gaps of such cells lay from about 1.5 eV under measured ones (SiO₂ and AlN) to about 1 over (Nb₂O₅), so whether a level near an edge is in a real film's gap isn't settled.", "check_against_measurements": "In HSE06, eleven vertical levels in amorphous oxides were 0.9 eV from measured absorption, photoemission and detrapping energies (root mean square), which misses our bar of 0.6, though an absorption also has the attraction that these leave out. The error in a change was 1.2 eV, against 2.1 for predicting none. HSE06's thermodynamic levels in two silicate glasses failed against redox potentials in melts: under 80% of pairs were in order, and changes were worse than predicting none. A melt compensates each charge and these cells don't, and the errors follow the defect's charge, by about 1 eV for each unit.", "definitions": "A level is the Fermi level at which two relaxed charges are equal in energy, whatever barrier lies between them. A vertical level keeps the atoms of its first charge, and has no attraction between electron and hole. Each method's edges are its own highest filled and lowest empty levels of the same cell with nothing added. They can be tail states, and they and the film's own traps can lie on the miscoordinated atoms that a fast quench leaves. U is the level at which a charge gains an electron less that at which it loses one. It is given only at sites where every carrier is on or beside the defect, and the spin on the Ge changes in both steps with no bond between anions made or broken, so its mean needn't be the difference of the mean levels. A carrier counts as spread if under about half of it lies in a sphere of 15 atoms' volume. So small a cell can't hold a shallow, hydrogen-like state. A state with no unpaired electron is spin-restricted. Each method has its own state of each charge, which is the lowest that it found, except that one with a spread carrier has to be 0.7 eV lower to count, and one with a carrier trapped elsewhere 0.5 eV. Charges that weren't tried can be lower, as the film itself can trap further carriers. A bond is any contact within 0.45 Å of the covalent radii's sum that no third atom bridges at over 80°. Formation energies have the Fermi level at the method's own valence edge, and exchange atoms with Ge and double hcp La. They leave out what the glass itself gained, where undoing the defect shows a gain. If the Ge held all the change, its formal valence would be the charge plus 3. An atom's spin or share is that in its Voronoi cell.", "charges_tried": ["+1", "0", "−1"], "site": "6 of 6", "place_angstrom": [5.06, 0.09, 10.19], "bonds_of_the_La_that_was_there_in_r2scan": "O at 2.32, O at 2.35, O at 2.42, O at 2.51, O at 2.64, O at 2.69, O at 2.94 Å", "the_host_cells_atoms_by_number_of_bonds_in_r2scan": {"Al": {"4": 16, "5": 5}, "La": {"6": 9, "7": 7, "8": 5}, "O": {"3": 21, "4": 41, "5": 1}}, "structure_before_relaxing_made_from_the_r2scan_host": {"lattice_angstrom": [[11.279, -0.109, -0.594], [-0.114, 11.239, 0.121], [-0.589, 0.108, 11.997]], "positions_angstrom": {"Al1": [9.94, 8.57, 10.46], "Al2": [1.31, 3.86, 5.98], "Al3": [10.45, 3.43, 3.3], "Al4": [5.85, 9.24, 1.19], "Al5": [0.14, 8.69, 5.21], "Al6": [9.59, 3.07, 6.33], "Al7": [3.1, 6.09, 8.29], "Al8": [7.46, 5.96, 12.18], "Al9": [9.51, 1.26, 1.74], "Al10": [6.97, 2.63, 9.95], "Al11": [7.73, 1.95, 4.01], "Al12": [1.02, 6.56, 10.64], "Al13": [4.09, 8.03, -1.28], "Al14": [3.2, 5.83, 5.51], "Al15": [5.57, 4.39, 4.13], "Al16": [6.9, 6.48, 2.33], "Al17": [8.65, 10.23, 0.07], "Al18": [3.39, 0.26, 1.31], "Al19": [0.38, 6.06, 7.49], "Al20": [2.9, 1.43, 7.67], "Al21": [5.07, 5.32, 10.15], "La22": [3.29, 6.24, 1.86], "La23": [3.0, 9.24, 7.44], "La24": [2.47, 3.36, 10.62], "La25": [6.49, 8.39, 9.4], "La26": [5.67, 3.47, 7.23], "La27": [9.36, 8.52, 7.25], "La28": [9.08, 5.77, 5.07], "La29": [-0.38, 6.76, 2.0], "La30": [3.41, 9.26, 3.7], "La31": [6.19, -0.03, 6.46], "La32": [8.96, 0.56, 8.91], "La33": [5.91, 2.95, 1.12], "La34": [8.55, 9.72, 3.63], "La35": [10.47, 3.39, 11.4], "La36": [0.28, 0.66, 5.88], "La37": [0.44, 10.24, 2.09], "La38": [1.14, 11.13, 10.22], "La39": [2.35, 2.95, 2.93], "La40": [5.87, 7.34, 5.69], "La41": [8.49, 5.42, 9.06], "O42": [10.05, 6.24, 7.57], "O43": [7.8, 10.11, 7.71], "O44": [4.28, 4.52, 11.52], "O45": [10.02, 9.05, 0.05], "O46": [1.57, 4.68, 1.62], "O47": [5.45, 8.87, -0.49], "O48": [0.56, 2.77, 4.67], "O49": [4.42, 1.54, 6.82], "O50": [6.34, 4.17, 9.41], "O51": [10.55, 2.68, 1.72], "O52": [10.29, 0.15, 2.89], "O53": [5.69, 7.78, 2.22], "O54": [6.78, 5.72, 3.92], "O55": [6.08, 1.93, 11.24], "O56": [4.24, 6.98, 9.54], "O57": [7.68, 0.33, 4.65], "O58": [6.68, 1.51, 8.58], "O59": [2.32, 4.55, 4.65], "O60": [10.34, 9.75, 5.46], "O61": [2.46, 0.36, 2.83], "O62": [4.8, 9.48, 5.58], "O63": [2.11, 10.65, 0.44], "O64": [2.74, 9.44, 9.84], "O65": [7.03, 6.85, 7.61], "O66": [8.15, 7.94, 5.11], "O67": [3.2, 1.43, 9.42], "O68": [1.76, 11.21, 7.68], "O69": [3.74, 1.91, 0.81], "O70": [6.9, 5.05, 1.28], "O71": [7.93, 1.84, 2.27], "O72": [5.0, 10.03, 8.38], "O73": [-0.17, 7.5, 11.46], "O74": [1.76, 8.05, 2.31], "O75": [3.71, 7.02, 6.89], "O76": [9.73, 0.44, 0.22], "O77": [6.35, 2.88, 4.53], "O78": [10.95, 4.28, 6.1], "O79": [9.6, 5.23, -0.3], "O80": [10.29, 5.15, 3.21], "O81": [9.19, 2.9, 4.52], "O82": [7.48, 9.91, 1.35], "O83": [4.47, 4.18, 2.79], "O84": [6.51, 6.32, 10.75], "O85": [10.36, 9.87, 9.31], "O86": [1.48, 6.78, 8.87], "O87": [7.29, 10.44, 10.52], "O88": [0.49, 1.96, 10.84], "O89": [10.61, 8.47, 3.05], "O90": [1.66, 9.57, 5.23], "O91": [8.7, 2.83, 9.94], "O92": [10.01, 1.5, 6.92], "O93": [2.48, 7.03, 11.57], "O94": [4.65, 10.42, 1.75], "O95": [8.7, 7.77, 9.56], "O96": [3.88, 4.6, 8.82], "O97": [0.07, 7.25, 6.17], "O98": [4.83, 4.97, 5.63], "O99": [0.63, 4.86, 10.64], "O100": [8.22, 4.0, 6.88], "O101": [8.39, 7.03, 1.53], "O102": [3.68, 6.97, 4.21], "O103": [1.99, 5.31, 6.94], "O104": [1.78, 2.51, 6.96], "Ge105": [5.06, 0.09, 10.19]}}, "gap_in_hse06_ev": 5.2, "gap_in_r2scan_ev": 4.15, "levels": [{"charges": "+1/0", "above_valence_edge_in_hse06_ev": 3.49, "below_conduction_edge_in_hse06_ev": 1.71, "above_valence_edge_in_r2scan_ev": 2.57}, {"charges": "0/−1", "above_valence_edge_in_hse06_ev": 2.07, "below_conduction_edge_in_hse06_ev": 3.13, "above_valence_edge_in_r2scan_ev": 1.32}, {"charges": "+1/−1", "above_valence_edge_in_hse06_ev": 2.78, "below_conduction_edge_in_hse06_ev": 2.42, "above_valence_edge_in_r2scan_ev": 1.94}], "vertical_levels": [{"from_charge": "0", "to_charge": "+1", "above_valence_edge_in_hse06_ev": 1.2, "below_conduction_edge_in_hse06_ev": 4.0}, {"from_charge": "0", "to_charge": "−1", "above_valence_edge_in_hse06_ev": 4.41, "below_conduction_edge_in_hse06_ev": 0.79}, {"from_charge": "−1", "to_charge": "0", "above_valence_edge_in_hse06_ev": 0.13, "below_conduction_edge_in_hse06_ev": 5.07}], "u_by_charge_in_hse06_ev": {"0": -1.41}, "states_in_hse06": [{"charge": "+1", "unpaired_electrons": 0, "lowest_of_the_charges_tried_at_fermi_levels": "below 2.78 eV", "formation_energy_in_r2scan_ev": 4.15, "correction_included_in_hse06_ev": -0.05, "bonds_of_the_added_Ge": "O at 1.70, O at 1.77, O at 1.78, O at 1.83 Å", "other_minima": [{"uncorrected_energy_over_this_in_hse06_ev": 0.44, "unpaired_electrons": 0}], "unpaired_electrons_tried_in_either_method": [0], "starts": {"HSE06": 2, "r²SCAN": 9}, "largest_force_ev_per_angstrom": 0.007, "relaxed_positions_of_atoms_that_moved_over_0.15_angstrom": {"Al10": [7.14, 2.6, 9.92], "Al13": [4.04, 7.87, -1.28], "Al21": [5.13, 5.18, 10.09], "La22": [3.14, 6.28, 1.97], "La23": [2.54, 9.01, 7.24], "La25": [6.29, 8.27, 9.43], "La26": [5.78, 3.65, 7.16], "La27": [9.23, 8.65, 7.24], "La28": [8.94, 5.72, 5.09], "La29": [-0.55, 6.86, 2.03], "La31": [6.03, -0.09, 6.53], "La32": [9.74, 0.98, 9.08], "La35": [10.54, 3.52, 11.56], "La36": [0.43, 0.69, 5.76], "La38": [1.53, 10.95, 10.21], "La40": [5.88, 7.44, 5.86], "O42": [9.99, 6.4, 7.31], "O43": [7.0, 9.23, 7.35], "O44": [4.42, 4.28, 11.42], "O47": [5.37, 8.69, -0.48], "O49": [4.59, 1.66, 7.02], "O50": [6.41, 4.04, 9.4], "O51": [10.37, 2.72, 1.72], "O55": [6.12, 1.58, 10.99], "O56": [4.24, 6.79, 9.63], "O57": [7.58, 0.35, 4.8], "O58": [7.12, 1.3, 8.66], "O59": [2.33, 4.66, 4.55], "O62": [4.5, 9.55, 5.78], "O64": [2.58, 9.02, 9.62], "O65": [6.8, 6.35, 7.65], "O67": [2.93, 1.54, 9.4], "O68": [1.91, 11.19, 7.59], "O71": [7.83, 1.75, 2.33], "O72": [5.03, 10.53, 9.01], "O73": [-0.26, 7.45, 11.31], "O86": [1.47, 6.58, 8.87], "O88": [0.24, 1.84, 10.76], "O90": [1.49, 9.81, 5.01], "O91": [8.81, 2.95, 10.06], "O92": [10.24, 1.56, 6.88], "O93": [2.41, 6.9, 11.63], "O95": [8.6, 7.88, 9.47], "O97": [0.56, 7.53, 6.3], "O100": [8.35, 3.94, 6.94], "O102": [3.63, 7.1, 4.29], "O104": [1.94, 2.45, 6.68], "Ge105": [6.2, 0.23, 9.83]}}, {"charge": "0", "unpaired_electrons": 1, "carriers": "on or beside the defect", "formation_energy_in_r2scan_ev": 6.72, "bonds_of_the_added_Ge": "O at 1.86, O at 1.87, O at 1.93, O at 2.05 Å", "atoms_with_most_spin": [{"atom": "Ge105", "spin": 0.47}, {"atom": "O72", "spin": 0.17, "from_the_added_atom_angstrom": 1.9, "bonds": "Ge at 1.87, La at 2.47, La at 2.51, La at 2.61 Å"}, {"atom": "O55", "spin": 0.17, "from_the_added_atom_angstrom": 2.1, "bonds": "Al at 1.73, Ge at 2.05, La at 2.40 Å"}], "other_minima": [{"uncorrected_energy_over_this_in_hse06_ev": 0.15, "unpaired_electrons": 1}], "unpaired_electrons_tried_in_either_method": [1], "starts": {"HSE06": 2, "r²SCAN": 18}, "largest_force_ev_per_angstrom": 0.038, "relaxed_positions_of_atoms_that_moved_over_0.15_angstrom": {"La25": [6.37, 8.28, 9.42], "La26": [5.77, 3.61, 7.19], "La29": [-0.5, 6.87, 2.0], "La32": [9.56, 0.92, 9.08], "La35": [10.51, 3.49, 11.52], "La36": [0.45, 0.66, 5.81], "La38": [1.43, 11.04, 10.24], "La40": [5.95, 7.41, 5.84], "O43": [7.2, 9.25, 7.33], "O44": [4.38, 4.37, 11.46], "O46": [1.67, 4.49, 1.56], "O47": [5.39, 8.68, -0.46], "O49": [4.57, 1.62, 6.99], "O51": [10.39, 2.69, 1.69], "O55": [6.21, 1.72, 11.24], "O58": [6.89, 1.27, 8.76], "O62": [4.71, 9.56, 5.72], "O64": [2.54, 9.1, 9.74], "O65": [6.77, 6.37, 7.69], "O67": [2.93, 1.62, 9.43], "O72": [5.03, 10.3, 8.74], "O86": [1.44, 6.63, 8.86], "O88": [0.11, 1.79, 10.72], "O92": [10.17, 1.51, 6.88], "O93": [2.43, 6.88, 11.6], "O100": [8.3, 3.88, 6.94], "O104": [1.93, 2.48, 6.7], "Ge105": [5.84, 0.17, 9.94]}}, {"charge": "−1", "unpaired_electrons": 0, "carriers": "on or beside the defect", "lowest_of_the_charges_tried_at_fermi_levels": "above 2.78 eV", "formation_energy_in_r2scan_ev": 8.04, "correction_included_in_hse06_ev": 0.25, "bonds_of_the_added_Ge": "O at 1.90, O at 1.90, O at 1.99 Å", "unpaired_electrons_tried_in_either_method": [0, 2], "starts": {"HSE06": 1, "r²SCAN": 29}, "largest_force_ev_per_angstrom": 0.032, "relaxed_positions_of_atoms_that_moved_over_0.15_angstrom": {"Al13": [4.09, 7.86, -1.27], "La22": [3.16, 6.24, 1.95], "La23": [2.69, 9.02, 7.56], "La29": [-0.54, 6.89, 2.01], "La31": [6.17, -0.18, 6.51], "La32": [9.32, 0.74, 8.96], "La34": [8.38, 9.8, 3.81], "La38": [1.33, 11.11, 10.29], "La40": [5.82, 7.47, 5.85], "O44": [4.43, 4.34, 11.43], "O46": [1.7, 4.4, 1.51], "O47": [5.46, 8.64, -0.52], "O49": [4.51, 1.46, 6.98], "O51": [10.34, 2.75, 1.7], "O52": [10.27, 0.2, 3.05], "O53": [5.54, 7.62, 2.07], "O55": [6.28, 1.85, 11.21], "O57": [7.77, 0.45, 4.88], "O58": [6.82, 1.45, 8.72], "O62": [5.51, 9.55, 4.83], "O64": [2.59, 9.15, 9.82], "O67": [2.88, 1.63, 9.4], "O71": [7.83, 1.72, 2.37], "O72": [4.98, 9.24, 7.6], "O76": [9.75, 0.34, 0.43], "O87": [7.36, 10.6, 10.61], "O88": [0.03, 1.72, 10.71], "O91": [8.78, 2.96, 9.93], "O93": [2.47, 6.85, 11.59], "O97": [0.25, 7.31, 6.19], "O104": [1.92, 2.41, 6.65], "Ge105": [5.9, 0.36, 10.1]}}]}